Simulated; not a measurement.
{"series": "A free film of Hf0.5Zr0.5O2 with faces that come from the fluorite cube's {111}, 5 layers of cations thick, at its crystal's own lattice, with 4 × (O replaced by 2 F) on each face of the cell", "what_changes": "the phase and its face", "about": "These values are gathered from the members' own records, and the series may have further members that aren't given here. A pair of members is compared in the methods that have both. The methods disagree on it if two put it in opposite orders, each by more than any stated margin, and it's otherwise too close to tell if one is within that margin. Signs are counted likewise. A percentage is null where the mean size is within the margin. Agreement between methods doesn't show that they're right.", "quantities": [{"quantity": "the mean surface energy of its two faces, against free HF and H2O at 0 K, in J/m²", "methods_and_checks": ["Single points, in VASP unless another code is named, on r²SCAN+rVV10 structures that the learned potential PET-MAD searched, at 0 K with static nuclei. One-shot HSE06 is HSE06's energy and levels on r²SCAN+rVV10's orbitals, without self-consistency. It hasn't been checked against measurements. A search with twice the effort, from another seed, found a lower form, by over 0.02 J/m², in 3 of 34 films with an ending or moved ions that keep their phase. The largest gain was 0.09 J/m², or 8% of their mean surface energy. The records give the forms so found, but a film with no such start may have missed as much."], "members": [{"member": "monoclinic (P2₁/c), (-111)", "r²SCAN+rVV10": -1.113, "r²SCAN": -1.223, "PBEsol": -0.968, "LDA": -1.212, "one-shot HSE06": -0.977}, {"member": "monoclinic (P2₁/c), (111)", "note": "It was cut through a plane of cations, which left at least one face grooved or stepped, with its outer plane only partly filled. Its layers here are equal groups of cations in order of their heights as cut, and one may span two planes. It lies on another cut of the crystal than the one that breaks the fewest bonds, on which it ended higher or left its phase. Like films may lie on either cut, and a difference between them can be mainly due to that. The bare film that its change counts from lies on another cut of the crystal, so that change includes rearranging the film from one cut to the other. Its cut leaves two unlike faces.", "r²SCAN+rVV10": -0.852, "r²SCAN": -1.034, "PBEsol": -0.813, "LDA": -0.866, "one-shot HSE06": -0.926}, {"member": "polar orthorhombic (Pca2₁), (111)", "note": "Its faces have over 11 μC/cm² of uncancelled charge."}, {"member": "tetragonal (P4₂/nmc), (101)", "note": "A film that we count as having left this phase is 0.09 J/m² lower in r²SCAN+rVV10. The lowest form with which it passes our marks differs from those of the like films of HfO2 and ZrO2. The bare film that its change counts from is only metastable, 0.03 J/m² over one that has left the phase, in r²SCAN+rVV10.", "r²SCAN+rVV10": -1.093, "r²SCAN": -1.244, "PBEsol": -0.963, "LDA": -1.136, "one-shot HSE06": -1.021}], "agreement": {"margin": 0.02, "all methods": {"on_each_member's_sign": {"agree": 3, "disagree": 0}, "on_each_pair's_order": {"agree": 2, "disagree": 1}}, "r²SCAN against r²SCAN+rVV10": {"on_each_member's_sign": {"agree": 3, "disagree": 0}, "on_each_pair's_order": {"agree": 2, "disagree": 0, "too_close_to_tell": 1}, "mean_difference": -0.148, "mean_absolute_difference_as_percent_of_the_mean_size": 14.5, "mean_absolute_difference_in_changes_between_members_as_percent_of_their_mean_size": 27.6}, "PBEsol against r²SCAN+rVV10": {"on_each_member's_sign": {"agree": 3, "disagree": 0}, "on_each_pair's_order": {"agree": 2, "disagree": 0, "too_close_to_tell": 1}, "mean_difference": 0.105, "mean_absolute_difference_as_percent_of_the_mean_size": 10.3, "mean_absolute_difference_in_changes_between_members_as_percent_of_their_mean_size": 40.6}, "LDA against r²SCAN+rVV10": {"on_each_member's_sign": {"agree": 3, "disagree": 0}, "on_each_pair's_order": {"agree": 2, "disagree": 0, "too_close_to_tell": 1}, "mean_difference": -0.052, "mean_absolute_difference_as_percent_of_the_mean_size": 5.1, "mean_absolute_difference_in_changes_between_members_as_percent_of_their_mean_size": 32.6}, "one-shot HSE06 against r²SCAN+rVV10": {"on_each_member's_sign": {"agree": 3, "disagree": 0}, "on_each_pair's_order": {"agree": 2, "disagree": 0, "too_close_to_tell": 1}, "mean_difference": 0.0447, "mean_absolute_difference_as_percent_of_the_mean_size": 9.2, "mean_absolute_difference_in_changes_between_members_as_percent_of_their_mean_size": 80.5}}}, {"quantity": "the film's energy over the compound's usual crystal, against free HF and H2O at 0 K, in meV per cation", "methods_and_checks": ["Single points, in VASP unless another code is named, on r²SCAN+rVV10 structures that the learned potential PET-MAD searched, at 0 K with static nuclei. One-shot HSE06 is HSE06's energy and levels on r²SCAN+rVV10's orbitals, without self-consistency. It hasn't been checked against measurements. A search with twice the effort, from another seed, found a lower form, by over 0.02 J/m², in 3 of 34 films with an ending or moved ions that keep their phase. The largest gain was 0.09 J/m², or 8% of their mean surface energy. The records give the forms so found, but a film with no such start may have missed as much."], "members": [{"member": "monoclinic (P2₁/c), (-111)", "r²SCAN+rVV10": -305.6, "r²SCAN": -335.7, "PBEsol": -265.6, "LDA": -332.6, "one-shot HSE06": -268.1}, {"member": "monoclinic (P2₁/c), (111)", "note": "It was cut through a plane of cations, which left at least one face grooved or stepped, with its outer plane only partly filled. Its layers here are equal groups of cations in order of their heights as cut, and one may span two planes. It lies on another cut of the crystal than the one that breaks the fewest bonds, on which it ended higher or left its phase. Like films may lie on either cut, and a difference between them can be mainly due to that. The bare film that its change counts from lies on another cut of the crystal, so that change includes rearranging the film from one cut to the other. Its cut leaves two unlike faces.", "r²SCAN+rVV10": -260.4, "r²SCAN": -316.1, "PBEsol": -248.4, "LDA": -264.9, "one-shot HSE06": -283.1}, {"member": "polar orthorhombic (Pca2₁), (111)", "note": "Its faces have over 11 μC/cm² of uncancelled charge.", "r²SCAN+rVV10": -247.2, "r²SCAN": -282.2, "PBEsol": -208.9, "LDA": -254.3, "one-shot HSE06": -226.2}, {"member": "tetragonal (P4₂/nmc), (101)", "note": "A film that we count as having left this phase is 0.09 J/m² lower in r²SCAN+rVV10. The lowest form with which it passes our marks differs from those of the like films of HfO2 and ZrO2. The bare film that its change counts from is only metastable, 0.03 J/m² over one that has left the phase, in r²SCAN+rVV10.", "r²SCAN+rVV10": -212.7, "r²SCAN": -235.9, "PBEsol": -164.4, "LDA": -234.9, "one-shot HSE06": -161.5}], "agreement": {"margin": 3.0, "all methods": {"on_each_member's_sign": {"agree": 4, "disagree": 0}, "on_each_pair's_order": {"agree": 5, "disagree": 1}}, "r²SCAN against r²SCAN+rVV10": {"on_each_member's_sign": {"agree": 4, "disagree": 0}, "on_each_pair's_order": {"agree": 6, "disagree": 0}, "mean_difference": -36.0, "mean_absolute_difference_as_percent_of_the_mean_size": 14.0, "mean_absolute_difference_in_changes_between_members_as_percent_of_their_mean_size": 35.1}, "PBEsol against r²SCAN+rVV10": {"on_each_member's_sign": {"agree": 4, "disagree": 0}, "on_each_pair's_order": {"agree": 6, "disagree": 0}, "mean_difference": 34.6, "mean_absolute_difference_as_percent_of_the_mean_size": 13.5, "mean_absolute_difference_in_changes_between_members_as_percent_of_their_mean_size": 37.9}, "LDA against r²SCAN+rVV10": {"on_each_member's_sign": {"agree": 4, "disagree": 0}, "on_each_pair's_order": {"agree": 6, "disagree": 0}, "mean_difference": -15.2, "mean_absolute_difference_as_percent_of_the_mean_size": 5.9, "mean_absolute_difference_in_changes_between_members_as_percent_of_their_mean_size": 28.3}, "one-shot HSE06 against r²SCAN+rVV10": {"on_each_member's_sign": {"agree": 4, "disagree": 0}, "on_each_pair's_order": {"agree": 5, "disagree": 1}, "mean_difference": 21.7, "mean_absolute_difference_as_percent_of_the_mean_size": 12.9, "mean_absolute_difference_in_changes_between_members_as_percent_of_their_mean_size": 81.6}}}, {"quantity": "the film's gap, in eV", "methods_and_checks": ["Single points, in VASP unless another code is named, on r²SCAN+rVV10 structures that the learned potential PET-MAD searched, at 0 K with static nuclei. One-shot HSE06 is HSE06's energy and levels on r²SCAN+rVV10's orbitals, without self-consistency. The crystals' ionisation energies in HSE06, one-shot or self-consistent, against 9 from photoemission on oxides and GaN: 7% off on average (our mark is 10%), and 3 are too large in size; the changes between them are 71% off (mark 50%), and 24 of 27 go the right way. This missed our marks. A search with twice the effort, from another seed, found a lower form, by over 0.02 J/m², in 3 of 34 films with an ending or moved ions that keep their phase. The largest gain was 0.09 J/m², or 8% of their mean surface energy. The records give the forms so found, but a film with no such start may have missed as much. One-shot gaps are wider than self-consistent ones by 10% in TiO2, 32% in CeO2, and within 5% of them in our other compounds that had both."], "members": [{"member": "monoclinic (P2₁/c), (-111)", "r²SCAN+rVV10": 4.41, "one-shot HSE06": 5.61}, {"member": "monoclinic (P2₁/c), (111)", "note": "It was cut through a plane of cations, which left at least one face grooved or stepped, with its outer plane only partly filled. Its layers here are equal groups of cations in order of their heights as cut, and one may span two planes. It lies on another cut of the crystal than the one that breaks the fewest bonds, on which it ended higher or left its phase. Like films may lie on either cut, and a difference between them can be mainly due to that. The bare film that its change counts from lies on another cut of the crystal, so that change includes rearranging the film from one cut to the other. Its cut leaves two unlike faces.", "r²SCAN+rVV10": 4.32, "one-shot HSE06": 5.53}, {"member": "polar orthorhombic (Pca2₁), (111)", "note": "Its faces have over 11 μC/cm² of uncancelled charge.", "r²SCAN+rVV10": 3.89, "one-shot HSE06": 5.18}, {"member": "tetragonal (P4₂/nmc), (101)", "note": "A film that we count as having left this phase is 0.09 J/m² lower in r²SCAN+rVV10. The lowest form with which it passes our marks differs from those of the like films of HfO2 and ZrO2. The bare film that its change counts from is only metastable, 0.03 J/m² over one that has left the phase, in r²SCAN+rVV10.", "r²SCAN+rVV10": 4.56, "one-shot HSE06": 5.8}], "agreement": {"margin": 0.05, "one-shot HSE06 against r²SCAN+rVV10": {"on_each_member's_sign": {"agree": 4, "disagree": 0}, "on_each_pair's_order": {"agree": 6, "disagree": 0}, "mean_difference": 1.23, "mean_absolute_difference_as_percent_of_the_mean_size": 28.8, "mean_absolute_difference_in_changes_between_members_as_percent_of_their_mean_size": 14.3}}}, {"quantity": "the crystal's ionisation energy through the film's faces, as their mean, in eV", "methods_and_checks": ["Single points, in VASP unless another code is named, on r²SCAN+rVV10 structures that the learned potential PET-MAD searched, at 0 K with static nuclei. One-shot HSE06 is HSE06's energy and levels on r²SCAN+rVV10's orbitals, without self-consistency. The crystals' ionisation energies in HSE06, one-shot or self-consistent, against 9 from photoemission on oxides and GaN: 7% off on average (our mark is 10%), and 3 are too large in size; the changes between them are 71% off (mark 50%), and 24 of 27 go the right way. This missed our marks. A search with twice the effort, from another seed, found a lower form, by over 0.02 J/m², in 3 of 34 films with an ending or moved ions that keep their phase. The largest gain was 0.09 J/m², or 8% of their mean surface energy. The records give the forms so found, but a film with no such start may have missed as much. One-shot gaps are wider than self-consistent ones by 10% in TiO2, 32% in CeO2, and within 5% of them in our other compounds that had both."], "members": [{"member": "monoclinic (P2₁/c), (-111)", "r²SCAN+rVV10": 9.59, "one-shot HSE06": 10.32}, {"member": "monoclinic (P2₁/c), (111)", "note": "It was cut through a plane of cations, which left at least one face grooved or stepped, with its outer plane only partly filled. Its layers here are equal groups of cations in order of their heights as cut, and one may span two planes. It lies on another cut of the crystal than the one that breaks the fewest bonds, on which it ended higher or left its phase. Like films may lie on either cut, and a difference between them can be mainly due to that. The bare film that its change counts from lies on another cut of the crystal, so that change includes rearranging the film from one cut to the other. Its cut leaves two unlike faces.", "r²SCAN+rVV10": 9.04, "one-shot HSE06": 9.77}, {"member": "polar orthorhombic (Pca2₁), (111)", "note": "Its faces have over 11 μC/cm² of uncancelled charge."}, {"member": "tetragonal (P4₂/nmc), (101)", "note": "A film that we count as having left this phase is 0.09 J/m² lower in r²SCAN+rVV10. The lowest form with which it passes our marks differs from those of the like films of HfO2 and ZrO2. The bare film that its change counts from is only metastable, 0.03 J/m² over one that has left the phase, in r²SCAN+rVV10.", "r²SCAN+rVV10": 9.38, "one-shot HSE06": 10.08}], "agreement": {"margin": 0.05, "one-shot HSE06 against r²SCAN+rVV10": {"on_each_member's_sign": {"agree": 3, "disagree": 0}, "on_each_pair's_order": {"agree": 3, "disagree": 0}, "mean_difference": 0.72, "mean_absolute_difference_as_percent_of_the_mean_size": 7.7, "mean_absolute_difference_in_changes_between_members_as_percent_of_their_mean_size": 5.5}}}, {"quantity": "the energy of the change from the bare film, against free HF and H2O at 0 K, in eV for each (O replaced by 2 F)", "methods_and_checks": ["Single points, in VASP unless another code is named, on r²SCAN+rVV10 structures that the learned potential PET-MAD searched, at 0 K with static nuclei. One-shot HSE06 is HSE06's energy and levels on r²SCAN+rVV10's orbitals, without self-consistency. It hasn't been checked against measurements. A search with twice the effort, from another seed, found a lower form, by over 0.02 J/m², in 3 of 34 films with an ending or moved ions that keep their phase. The largest gain was 0.09 J/m², or 8% of their mean surface energy. The records give the forms so found, but a film with no such start may have missed as much."], "members": [{"member": "monoclinic (P2₁/c), (-111)", "r²SCAN+rVV10": -1.744, "r²SCAN": -1.66, "PBEsol": -1.437, "LDA": -1.752, "one-shot HSE06": -1.413}, {"member": "monoclinic (P2₁/c), (111)", "note": "It was cut through a plane of cations, which left at least one face grooved or stepped, with its outer plane only partly filled. Its layers here are equal groups of cations in order of their heights as cut, and one may span two planes. It lies on another cut of the crystal than the one that breaks the fewest bonds, on which it ended higher or left its phase. Like films may lie on either cut, and a difference between them can be mainly due to that. The bare film that its change counts from lies on another cut of the crystal, so that change includes rearranging the film from one cut to the other. Its cut leaves two unlike faces.", "r²SCAN+rVV10": -1.907, "r²SCAN": -1.868, "PBEsol": -1.645, "LDA": -1.869, "one-shot HSE06": -1.697}, {"member": "polar orthorhombic (Pca2₁), (111)", "note": "Its faces have over 11 μC/cm² of uncancelled charge.", "r²SCAN+rVV10": -1.892, "r²SCAN": -1.843, "PBEsol": -1.617, "LDA": -1.87, "one-shot HSE06": -1.648}, {"member": "tetragonal (P4₂/nmc), (101)", "note": "A film that we count as having left this phase is 0.09 J/m² lower in r²SCAN+rVV10. The lowest form with which it passes our marks differs from those of the like films of HfO2 and ZrO2. The bare film that its change counts from is only metastable, 0.03 J/m² over one that has left the phase, in r²SCAN+rVV10.", "r²SCAN+rVV10": -1.829, "r²SCAN": -1.773, "PBEsol": -1.534, "LDA": -1.815, "one-shot HSE06": -1.548}], "agreement": {"margin": 0.03, "all methods": {"on_each_member's_sign": {"agree": 4, "disagree": 0}, "on_each_pair's_order": {"agree": 5, "disagree": 0, "too_close_to_tell": 1}}, "r²SCAN against r²SCAN+rVV10": {"on_each_member's_sign": {"agree": 4, "disagree": 0}, "on_each_pair's_order": {"agree": 5, "disagree": 0, "too_close_to_tell": 1}, "mean_difference": 0.057, "mean_absolute_difference_as_percent_of_the_mean_size": 3.1, "mean_absolute_difference_in_changes_between_members_as_percent_of_their_mean_size": 25.7}, "PBEsol against r²SCAN+rVV10": {"on_each_member's_sign": {"agree": 4, "disagree": 0}, "on_each_pair's_order": {"agree": 5, "disagree": 0, "too_close_to_tell": 1}, "mean_difference": 0.285, "mean_absolute_difference_as_percent_of_the_mean_size": 15.5, "mean_absolute_difference_in_changes_between_members_as_percent_of_their_mean_size": 28.1}, "LDA against r²SCAN+rVV10": {"on_each_member's_sign": {"agree": 4, "disagree": 0}, "on_each_pair's_order": {"agree": 5, "disagree": 0, "too_close_to_tell": 1}, "mean_difference": 0.0165, "mean_absolute_difference_as_percent_of_the_mean_size": 1.1, "mean_absolute_difference_in_changes_between_members_as_percent_of_their_mean_size": 26.4}, "one-shot HSE06 against r²SCAN+rVV10": {"on_each_member's_sign": {"agree": 4, "disagree": 0}, "on_each_pair's_order": {"agree": 5, "disagree": 0, "too_close_to_tell": 1}, "mean_difference": 0.266, "mean_absolute_difference_as_percent_of_the_mean_size": 14.5, "mean_absolute_difference_in_changes_between_members_as_percent_of_their_mean_size": 72.5}}}, {"quantity": "the mean surface stress, in N/m", "methods_and_checks": ["Single points, in VASP unless another code is named, on r²SCAN+rVV10 structures that the learned potential PET-MAD searched, at 0 K with static nuclei. One-shot HSE06 is HSE06's energy and levels on r²SCAN+rVV10's orbitals, without self-consistency. It hasn't been checked against measurements. A search with twice the effort, from another seed, found a lower form, by over 0.02 J/m², in 3 of 34 films with an ending or moved ions that keep their phase. The largest gain was 0.09 J/m², or 8% of their mean surface energy. The records give the forms so found, but a film with no such start may have missed as much."], "members": [{"member": "monoclinic (P2₁/c), (-111)", "r²SCAN+rVV10": -0.86}, {"member": "monoclinic (P2₁/c), (111)", "note": "It was cut through a plane of cations, which left at least one face grooved or stepped, with its outer plane only partly filled. Its layers here are equal groups of cations in order of their heights as cut, and one may span two planes. It lies on another cut of the crystal than the one that breaks the fewest bonds, on which it ended higher or left its phase. Like films may lie on either cut, and a difference between them can be mainly due to that. The bare film that its change counts from lies on another cut of the crystal, so that change includes rearranging the film from one cut to the other. Its cut leaves two unlike faces.", "r²SCAN+rVV10": 1.37}, {"member": "polar orthorhombic (Pca2₁), (111)", "note": "Its faces have over 11 μC/cm² of uncancelled charge."}, {"member": "tetragonal (P4₂/nmc), (101)", "note": "A film that we count as having left this phase is 0.09 J/m² lower in r²SCAN+rVV10. The lowest form with which it passes our marks differs from those of the like films of HfO2 and ZrO2. The bare film that its change counts from is only metastable, 0.03 J/m² over one that has left the phase, in r²SCAN+rVV10.", "r²SCAN+rVV10": -0.13}]}]}